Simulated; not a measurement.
{"formula": "Pr3OsO7", "space_group": "Cmcm", "property": "a calculation that gave no result", "of": {"calculation": "the electrons' response", "settings": {"functional": "hse06"}}, "method": {"name": "the electrons' response in HSE06, for the crystal as relaxed in r²SCAN", "program": "our DFT code"}, "notes": ["The remaining notes are on the crystal's structure and ground state.", "Pr is calculated as trivalent, with its 4f electrons held in the core, so their moment and levels are left out. Its PAW file is pslibrary's, regenerated with an added f projector that was set by agreement with VASP.", "Pr's filled 4f level can really lie above the anions' bands, and narrow the gap greatly.", "With spin–orbit coupling a gap in r²SCAN is usually too narrow, so it needn't be nearer the real one than the gap without.", "The ground state's values with spin–orbit coupling are our DFT code's without it, plus the changes that VASP finds in r²SCAN, since our DFT code can't add it with our PAW files that hold 4f electrons in the core.", "The magnetic orders were compared without spin–orbit coupling, which is strong on Os, and can change which is lowest.", "r²SCAN can choose the wrong magnetic order, or give one to a crystal that really has none."], "caution": "The crystal's structure or ground state is in some doubt; see the notes after the results.", "structure": {"cell": {"a": 11.078, "b": 7.501, "c": 7.592}, "sites": [["Pr", "4a", 0, 0, 0], ["Pr", "8g", 0.2229, 0.3078, 0.25], ["Os", "4b", 0, 0.5, 0], ["O", "4c", 0, 0.4271, 0.25], ["O", "8g", 0.1313, 0.0282, 0.25], ["O", "16h", 0.124, 0.3157, 0.5381]], "relaxed_in": "r²SCAN", "starting_structure": "a calculated one from the Materials Project"}, "ground_state": {"method": "r²SCAN", "program": "our DFT code", "energy_above_hull_meV_per_atom": 0, "magnetic_order_without_4f_moments": "antiferromagnetic"}, "notes_on_the_results": {"notes": ["It was stopped before it finished.", "The remaining notes are on the crystal's structure and ground state.", "The ground state's band edges weren't searched for again with spin–orbit coupling, so its gap with that may be too wide.", "Without a U, the gap in r²SCAN of a compound with moments on an open d shell can be several times too narrow."]}, "run_times": {"this_calculation": ["Our DFT code, HSE06 single point (44 atoms, 18 k-points, spin-polarised): 23 min on 16 vCPUs (Intel Xeon).", "Our DFT code, HSE06 DFPT permittivity and Born charges with their ground state, unfinished (44 atoms, 18 k-points, spin-polarised): 10 h on 32 vCPUs (Intel Xeon).", "Together these used 326 vCPU-hours."]}}